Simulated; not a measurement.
{"formula": "Ti2CoGe2", "space_group": "C2/m", "property": "relaxed structure and formation energy", "method": {"name": "r²SCAN", "program": "dft", "known_error": "On alloys and other crystals with few anions or none in our tests, it missed measured formation enthalpies by 0.05 eV per atom and volumes by 1.5% on average. Its competing phases and elements may have used any of our builds. Put on one zero, their energies agreed within 0.13 meV per atom in nine of ten, but about one magnetic run in fifty ended in another state."}, "notes": ["A learned potential took the relaxation's first steps, and DFT finished it. No distortion of lower symmetry was looked for, except any that an order of spins or orbitals brings, so the crystal may be unstable against one.", "The hull is built from a list of measured and predicted phases of these elements, in the same method. Most of those were relaxed by a learned potential and then loosely by DFT, which in a few left the potential's cell as it was.", "In our tests the cohesive energies of 22 transition metals missed by 0.4 eV per atom on average, and a compound carries its elements' errors in proportion.", "The states at the Fermi level are averaged over about 0.1 eV.", "A label such as Ti1 counts that element's sites, in the structure's order.", "The formation energy is relative to ω-Ti (lower in r²SCAN than its usual form), ferromagnetic fcc Co (lower in r²SCAN than its usual form) and diamond Ge.", "Our list of phases has no other structure of this formula, so none was compared.", "r²SCAN puts the magnetic metals Cr, Fe and Co too low in energy beside many of their compounds, so one that has been made can seem unstable, most of all where that element is among its competing phases. In our tests, the formation energies of CoSb, Co₂P, Zr₂Co, HfCo₂, FeGe, FeSi and Cr₃Si lay about 0.1 to 0.2 eV per atom above measured ones, but those of Pt's alloys with Cr or Fe (CrPt₃, FePt, FePt₃ and Fe₃Pt) lay about as far below.", "This is the lowest state found from seven collinear starts."], "structure": {"cell": {"a": 9.375, "b": 3.794, "c": 9.205, "beta": 116.26}, "sites": [["Ti", "4i", 0.0073, 0, 0.1731], ["Ti", "4i", 0.1806, 0, 0.6162], ["Co", "4i", 0.2859, 0, 0.1729], ["Ge", "4i", 0.3481, 0, 0.9456], ["Ge", "4i", 0.4591, 0, 0.616]], "relaxed_in": "r²SCAN", "before_relaxation": {"source": "a guess, made by putting other elements into a structure that a learned potential had relaxed, and scaling its cell", "space_group": "C2/m", "cell": {"a": 9.448, "b": 3.795, "c": 9.3, "beta": 116.84}, "sites": [["Ti", "4i", 0.0038, 0, 0.174], ["Ti", "4i", 0.1864, 0, 0.6129], ["Co", "4i", 0.2837, 0, 0.1649], ["Ge", "4i", 0.3461, 0, 0.9429], ["Ge", "4i", 0.4697, 0, 0.6185]]}}, "values": {"formation_energy_eV_per_atom": -0.538, "energy_above_hull_meV_per_atom": 72, "cohesive_energy_eV_per_atom": 4.91, "band_gap_eV": 0.0, "states_at_fermi_level_per_eV_per_atom": 0.67, "unenhanced_sommerfeld_coefficient_mJ_per_K2_per_mol_of_atoms": 1.58, "density_g_per_cm3": 6.79, "volume_Å3_per_atom": 14.68, "magnetic_order": "none", "dimensions_of_bonding": 3, "is_polar": false, "nearest_neighbours_Å": {"Co–Ge": 2.27, "Ti–Co": 2.61, "Ti–Ge": 2.61}, "neighbours": {"Ti1": "4 Co (1 at 2.61, 2 at 2.81 and 1 at 3.15 Å), 7 Ge at 2.63 to 3.01 Å and 4 Ti (1 at 3.13, 1 at 3.14 and 2 at 3.30 Å)", "Ti2": "6 Ge at 2.61 to 2.81 Å, 2 Co at 2.63 Å and 4 Ti (1 at 3.10, 1 at 3.14 and 2 at 3.30 Å)", "Co": "4 Ge (2 at 2.27, 1 at 2.32 and 1 at 2.41 Å) and 6 Ti (5 at 2.61 to 2.81 and 1 at 3.15 Å)", "Ge1": "3 Co (2 at 2.27 and 1 at 2.41 Å), 1 Ge at 2.57 Å and 6 Ti (3 at 2.73, 2 at 2.82 and 1 at 3.01 Å)", "Ge2": "1 Co at 2.32 Å, 1 Ge at 2.57 Å and 7 Ti at 2.61 to 2.81 Å"}, "shortest_distances_of_other_pairs_Å": {"Co–Co": 3.51}, "lowest_mixture_of_other_formulas": [{"formula": "TiCoGe", "space_group": "Ima2", "share_of_atoms": 0.6, "formation_energy_eV_per_atom": -0.574, "structure_is_by_analogy": true}, {"formula": "Ti5Ge4", "space_group": "Pnma", "share_of_atoms": 0.36, "formation_energy_eV_per_atom": -0.737, "structure_is_from": "the Materials Project"}, {"formula": "Ge", "share_of_atoms": 0.04}], "energy_above_that_mixture_meV_per_atom": 72}, "run_times": {"relaxation_and_ground_state": ["The learned potential PET-OMat, first guess at the structure, which DFT may not use (10 atoms): 7 s on 4 vCPUs (AMD EPYC).", "r²SCAN single point, 5 runs (10 atoms): from 13 s (240 k-points, light settings) to 21 s (72 k-points, spin-polarised) on 4 vCPUs (AMD EPYC), summing to 76 s.", "r²SCAN single point, 11 runs: from 10 s (10 atoms, 675 k-points) to 65 s (20 atoms, 144 k-points, spin-polarised, light settings) on 16 vCPUs (AMD EPYC), summing to 5.0 min.", "r²SCAN relaxation (10 atoms, 288 k-points, 6 steps): 15 s on 16 vCPUs (AMD EPYC).", "r²SCAN single point with band energies (10 atoms, 384 k-points, bands at 432 k-points): 18 s on 16 vCPUs (AMD EPYC).", "Together these used 94 vCPU-minutes."]}}